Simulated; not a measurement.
{"formula": "YbFeO3", "space_group": "Pnma", "property": "a calculation that gave no result", "of": "the electronic and static permittivities, Born charges and optical vibrations at Γ", "method": {"name": "the dielectric response, starting from the crystal as relaxed in r²SCAN", "program": "our DFT code", "in_general": "Perturbation theory gives the electronic permittivity and, except in most magnets, the Born charges. Where it can't take the ground state's functional, another stands in. Harmonic vibrations give the ions' part. Against measurements, r²SCAN's electronic permittivity was typically 5% off (HSE06's 2%), at worst 31% high or 66% low, and the top frequency 3%. Across 120 crystals, r²SCAN's static permittivity was typically 4% off below 20, and 21% above. Our DFT code gives the electrons' response and force constants. A repeat uses VASP. Our own scripts take slopes where runs give only forces or Berry phases, impose symmetry and sum rules, find the modes, and apply Gonze and Lee's formulas."}, "notes": ["Its times may leave out other runs that it had begun."], "structure": {"cell": {"a": 5.562, "b": 7.538, "c": 5.22}, "sites": [["Yb", "4c", 0.072, 0.25, 0.4782], ["Fe", "4a", 0, 0, 0], ["O", "4c", 0.4565, 0.25, 0.6188], ["O", "8d", 0.1945, 0.5609, 0.6912]], "relaxed_in": "r²SCAN", "starting_structure": "a measured one from the Crystallography Open Database"}, "notes_on_the_results": {"notes": ["The electrons did not reach self-consistency."]}, "run_times": {"this_calculation": ["Our DFT code, r²SCAN+U single point (20 atoms, 48 k-points, spin-polarised): 5.2 min on 4 vCPUs (Intel Xeon).", "Our DFT code, r²SCAN+U single point, 2 runs (20 atoms, spin-polarised): 8.1 min (192 k-points) and 9.4 min (200 k-points) on 16 vCPUs (Intel Xeon).", "Our DFT code, r²SCAN+U relaxation (20 atoms, 90 k-points, spin-polarised, 11 steps): 9.0 min on 16 vCPUs (AMD EPYC).", "Our DFT code, r²SCAN+U single point with band energies, with its SCF unconverged, 3 runs (20 atoms, 200 k-points, spin-polarised): from 5.1 min (bands at 47 k-points) to 6.1 min (bands at 182 k-points) on 16 vCPUs (AMD EPYC), summing to 17 min.", "Our DFT code, r²SCAN+U single point with band energies, 3 runs (20 atoms, 200 k-points, spin-polarised): from 14 min (bands at 47 k-points) to 32 min (bands at 20 k-points) on 16 vCPUs, summing to 63 min.", "Our DFT code, r²SCAN+U finite-difference Γ-point phonons with their ground state, with its SCF unconverged (20 atoms, 200 k-points, spin-polarised): 6.9 min on 16 vCPUs (AMD EPYC).", "Our DFT code, r²SCAN+U single point with Berry-phase polarisation (20 atoms, 245 k-points, spin-polarised): 8.8 min on 16 vCPUs (AMD EPYC).", "Our DFT code, r²SCAN+U single point with Berry-phase polarisation, with its SCF unconverged, 40 runs (20 atoms, 245 k-points, spin-polarised): 6.8 to 20 min each on 16 vCPUs, summing to 8.2 h.", "Together these used 164 vCPU-hours."]}}